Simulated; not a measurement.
{"formula": "CaMoO3", "space_group": "P-1", "property": "altermagnetism and spin splitting", "method": {"name": "r²SCAN+U (U = 2.7 eV on Mo)", "program": "dft", "known_error": "Its classing of a given order agreed with a second analysis for all 137 antiferromagnets in our tests, so it is as sure as the calculated order and structure."}, "notes": ["In the calculated order, spins are parallel out to 3.87 Å, and opposed in all of the Mo1–Mo2 pairs at 3.93 Å and in all of the Mo3–Mo4 pairs at 3.93 Å. An element's sites are numbered as they come in the structure. The real crystal's pattern can be another.", "The remaining notes are on the crystal's structure and ground state.", "The gap in r²SCAN+U may be too narrow, but a U on Mo or W can also open a gap in a crystal that is really a metal.", "r²SCAN+U can choose the wrong magnetic order, or give one to a crystal that really has none."], "values": {"is_altermagnet": false, "largest_spin_moment_within_a_sphere_μB": 1.58}, "structure": {"cell": {"a": 5.436, "b": 5.628, "c": 7.87, "alpha": 89.78, "beta": 89.83, "gamma": 88.64}, "sites": [["Ca", "2i", 0.004, 0.5478, 0.2513], ["Ca", "2i", 0.4813, 0.0569, 0.2499], ["Mo", "1a", 0, 0, 0], ["Mo", "1b", 0, 0, 0.5], ["Mo", "1e", 0.5, 0.5, 0], ["Mo", "1h", 0.5, 0.5, 0.5], ["O", "2i", 0.102, 0.0376, 0.7547], ["O", "2i", 0.1924, 0.2905, 0.0524], ["O", "2i", 0.195, 0.2906, 0.4503], ["O", "2i", 0.2871, 0.8069, 0.046], ["O", "2i", 0.2978, 0.7947, 0.4474], ["O", "2i", 0.4074, 0.5384, 0.7438]], "relaxed_in": "r²SCAN+U (U = 2.7 eV on Mo)", "starting_structure": "a calculated one from the Materials Project"}, "ground_state": {"method": "r²SCAN+U", "program": "dft", "energy_above_hull_meV_per_atom": 0, "magnetic_order": "antiferromagnetic"}, "notes_on_the_results": {"notes": ["It isn't an altermagnet, since a translation takes one spin's atoms to the other's, which makes the two spins' bands the same at every k-point. None of the orders that were searched is one."]}}